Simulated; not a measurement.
{"formula": "CaCuGe2O6", "space_group": "C2/c", "property": "magnetic ground state among collinear orders", "method": {"name": "r²SCAN", "program": "dft", "known_error": "On insulators without a U in our tests, it told rightly whether a magnet has a net moment or is an antiferromagnet in 124 of 135, missed measured ordered moments by 0.4 μB on average, and gave an order to 9 of 22 that really have none. Its competing phases and elements may have used one too. Put on one zero, their energies agreed within 0.13 meV per atom in nine of ten, but about one magnetic run in fifty ended in another state."}, "notes": ["The moments are spins alone, and a site's is that within a sphere whose radius is about 0.4 of its atom's shortest bond.", "A label such as O1 counts that element's sites, in the structure's order.", "A real form can lie above another if it is made at high pressure or temperature. DFT can also misrank two forms, as r²SCAN puts rutile above anatase, and hcp Co above bcc."], "caution": "Some of these results are doubtful; see the notes after them.", "values": {"magnetic_order": "antiferromagnetic", "kind_of_order_is_decided_in_this_method": true, "net_moment_μB_per_formula_unit": 0.0, "site_moments_μB": {"Cu": [0.71, -0.71], "O1": [0.04, -0.04]}, "list_of_orders": [{"order": "the ground state's order (spins opposed in all of the Cu–Cu pairs at 3.20 Å, all at 5.76 Å and none at 6.85 Å)", "energy_meV_per_magnetic_atom": -4.1}, {"order": "spins opposed in half of the Cu–Cu pairs at 3.20 Å, all at 5.76 Å and half at 6.85 Å", "energy_meV_per_magnetic_atom": -2.9}, {"order": "spins opposed in all of the Cu–Cu pairs at 3.20 Å, half at 5.76 Å and half at 6.85 Å", "energy_meV_per_magnetic_atom": -2.4}, {"order": "spins opposed in none of the Cu–Cu pairs at 3.20 Å, all at 5.76 Å and all at 6.85 Å", "energy_meV_per_magnetic_atom": -2.1}, {"order": "parallel spins", "energy_meV_per_magnetic_atom": 0}]}, "structure": {"cell": {"a": 10.281, "b": 9.068, "c": 5.373, "beta": 107.49}, "sites": [["Ca", "4e", 0, 0.197, 0.25], ["Cu", "4e", 0, 0.5955, 0.25], ["Ge", "8f", 0.2181, 0.0988, 0.7879], ["O", "8f", 0.105, 0.4055, 0.1171], ["O", "8f", 0.1422, 0.2623, 0.6626], ["O", "8f", 0.1428, 0.028, 0.0226]], "relaxed_in": "r²SCAN", "starting_structure": "a measured one from the Crystallography Open Database"}, "ground_state": {"method": "r²SCAN", "program": "dft", "energy_above_hull_meV_per_atom": 49}, "notes_on_the_results": {"notes": ["By their coarse meshes of k-points, the list's energies can be several meV off.", "In a separate calculation of its elastic constants at 0 K, a strain lowered the structure's energy, so it came out mechanically unstable. These values are for it undistorted.", "Another structure of this formula, a measured one (COD 2100248) in space group P2_1/c, lies 12 meV per atom below the crystal.", "Spins are opposed in all of the Cu–Cu pairs at 3.20 Å. The spins form alternating (001) layers, 2.6 Å apart.", "This is the lowest state found from 11 collinear starts. The list's distances and energies, per Cu, are from rougher runs with fewer k-points, on the structure relaxed from parallel spins. With the full k-points, and relaxed only where that promised a gain, this state lies 4.1 meV per Cu below parallel spins. Relaxing this order promised next to no gain, so its structure is the one to which the parallel start relaxed. The list leaves out further states, from −1.7 up.", "Without a U, the gap in r²SCAN of a compound with moments on an open d shell can be several times too narrow."]}}